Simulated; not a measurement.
{"formula": "K3Ce3MgS8", "space_group": "R-3m", "property": "relaxed structure and formation energy", "method": {"name": "r²SCAN+rVV10", "program": "dft", "known_error": "On compounds with a large volume per atom in our tests, it missed measured formation enthalpies by 0.06 eV per atom and volumes by 1.7% on average. Its competing phases and elements may have used any of our builds. Put on one zero, their energies agreed within 0.13 meV per atom in nine of ten, but about one magnetic run in fifty ended in another state."}, "notes": ["A learned potential took the relaxation's first steps, and DFT finished it. No distortion of lower symmetry was looked for, except any that an order of spins or orbitals brings, so the crystal may be unstable against one.", "The hull is built from a list of measured and predicted phases of these elements, in the same method. Most of those were relaxed by a learned potential and then loosely by DFT, which in a few left the potential's cell as it was.", "The states at the Fermi level are averaged over about 0.1 eV.", "A label such as S1 counts that element's sites, in the structure's order.", "The formation energy is relative to bcc K, fcc Ce, hcp Mg and orthorhombic S₈.", "Our list of phases has no other structure of this formula, so none was compared.", "r²SCAN leaves the 4f electron of trivalent Ce at the Fermi level, which can make an insulator a metal. A partly filled 4f shell has several states in r²SCAN, and a calculation can end in one that is up to 0.1 eV per atom above the lowest.", "r²SCAN+rVV10 can give a metal moments that are too large, or that the real one lacks, and can choose the wrong order.", "The moment on Ce is the spin alone, without the orbital moment, which opposes the spin and is usually larger."], "caution": "Some of these results are doubtful; see the notes after them.", "values": {"formation_energy_eV_per_atom": -1.899, "energy_above_hull_meV_per_atom": 61, "cohesive_energy_eV_per_atom": 4.71, "band_gap_eV": 0.0, "states_at_fermi_level_per_eV_per_atom": 0.91, "unenhanced_sommerfeld_coefficient_mJ_per_K2_per_mol_of_atoms": 2.14, "density_g_per_cm3": 3.28, "volume_Å3_per_atom": 27.58, "magnetic_order": "ferromagnetic", "kind_of_order_is_decided_in_this_method": false, "net_moment_μB_per_formula_unit": 1.0, "dimensions_of_bonding": 3, "is_polar": false, "nearest_neighbours_Å": {"Mg–S": 2.69, "Ce–S": 2.75, "K–S": 3.16}, "neighbours": {"K": "6 S (2 at 3.16 and 4 at 3.22 Å) [KS₆ octahedron, angles 76 to 104°]", "Ce": "6 S (4 at 2.75 and 2 at 2.79 Å) [CeS₆ octahedron, angles 83 to 97°]", "Mg": "6 S at 2.69 Å [MgS₆ octahedron, angles 85 to 95°]", "S1": "3 Ce at 2.79 Å and 3 K at 3.16 Å", "S2": "1 Mg at 2.69 Å, 2 Ce at 2.75 Å and 2 K at 3.22 Å"}, "lowest_mixture_of_other_formulas": [{"formula": "KCeS2", "space_group": "R-3m", "share_of_atoms": 0.533, "formation_energy_eV_per_atom": -2.144, "structure_is_from": "the Materials Project"}, {"formula": "KCe2S6", "space_group": "Immm", "share_of_atoms": 0.2, "formation_energy_eV_per_atom": -1.72, "structure_is_by_analogy": true}, {"formula": "MgS", "space_group": "Fm-3m", "share_of_atoms": 0.133, "formation_energy_eV_per_atom": -1.699, "structure_is_from": "the Materials Project"}, {"formula": "K2CeS3", "space_group": "C2/m", "share_of_atoms": 0.133, "formation_energy_eV_per_atom": -1.848, "structure_is_from": "Alexandria"}], "energy_above_that_mixture_meV_per_atom": 61}, "structure": {"cell": {"a": 8.079, "c": 21.961}, "sites": [["K", "9d", 0.5, 0, 0.5], ["Ce", "9e", 0.5, 0, 0], ["Mg", "3a", 0, 0, 0], ["S", "6c", 0, 0, 0.2636], ["S", "18h", 0.1635, 0.8365, 0.0648]], "relaxed_in": "r²SCAN+rVV10", "before_relaxation": {"source": "a calculated one from the Alexandria database", "space_group": "R-3m", "cell": {"a": 8.141, "c": 22.271}, "sites": [["K", "9d", 0.5, 0, 0.5], ["Ce", "9e", 0.5, 0, 0], ["Mg", "3a", 0, 0, 0], ["S", "6c", 0, 0, 0.2648], ["S", "18h", 0.1639, 0.8361, 0.0637]]}}, "notes_on_the_results": {"notes": ["Through its 6 S, Ce shares edges with 4 Ce and 2 Mg. Through its 6 S, Mg shares edges with 6 Ce. That count leaves out K.", "The magnetic order is undecided, since the lowest states are too close to rank with confidence.", "Any gap is under 0.05 eV. Its Fermi level lies less than 0.1 eV above a gap of about 1.1 eV, with 1 electron between them for every 15 atoms, and less than 0.1 eV below a gap of about 0.4 eV, with 2 holes between them for every 15 atoms."]}, "run_times": {"relaxation_and_ground_state": ["The learned potential PET-MAD, first guess at the structure, which DFT may not use (15 atoms): 10 s on 4 vCPUs (AMD EPYC).", "r²SCAN+rVV10 single point, 2 runs (15 atoms): 17 s (3×3×3 k-mesh, spin-polarised) and 21 s (108 k-points, light settings) on 4 vCPUs.", "r²SCAN+rVV10 single point, 8 runs (spin-polarised): from 8 s (15 atoms, 98 k-points, light settings) to 71 s (30 atoms, 54 k-points, light settings) on 16 vCPUs, summing to 4.0 min.", "r²SCAN+rVV10 relaxation (15 atoms, 100 k-points, spin-polarised, 4 steps): 18 s on 16 vCPUs (Intel Xeon).", "r²SCAN+rVV10 single point with band energies, 2 runs (15 atoms, 6×6×6 k-mesh, spin-polarised): 10 s (bands at 8 k-points) and 35 s (bands at 66 k-points) on 16 vCPUs.", "Together these used 84 vCPU-minutes."]}}